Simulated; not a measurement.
{"formula": "BeSiN2", "space_group": "Pna2_1", "property": "quasiparticle band gap", "method": {"name": "G₀W₀ from r²SCAN, without phonons or spin–orbit coupling", "program": "dft", "known_error": "In our tests on 11 crystals to which it gave over 7 eV, G₀W₀ from r²SCAN missed the measured band gap by 0.45 eV on average and by up to 0.9, and was too wide in all five oxides and too narrow in three of four fluorides."}, "notes": ["Excitons absorb light below this gap: by some tens of meV in a covalent semiconductor, by up to several tenths of an eV in an oxide, and by 1 to 4 eV where molecular ions or separate groups, such as NO₂⁻ or VO₄³⁻, hold them.", "The DFT code gives the quasiparticle levels, and our own scripts extrapolate them in plane waves and k-points and interpolate them onto a denser mesh of k-points.", "Coordinates of k are in the reciprocal axes of the conventional cell."], "values": {"band_gap_eV": 7.41, "gap_type": "indirect", "valence_top_at": "Γ", "conduction_bottom_at": "near k = (0, 0.35, 0)", "least_direct_gap_eV": 7.59, "least_direct_gap_at": "near k = (0, 0.28, 0)", "numerical_error_eV": 0.11, "quasiparticle_weight_at_valence_top": 0.82, "quasiparticle_weight_at_conduction_bottom": 0.85, "gap_between_the_same_states_in_r²SCAN_eV": 5.8, "gap_between_the_same_states_with_bare_exchange_eV": 14.0}, "structure": {"cell": {"a": 4.971, "b": 5.741, "c": 4.673}, "sites": [["Be", "4a", 0.083, 0.1252, 0], ["Si", "4a", 0.0851, 0.625, -0.0003], ["N", "4a", 0.0847, 0.1281, 0.3795], ["N", "4a", 0.079, 0.6221, 0.374]], "relaxed_in": "r²SCAN", "starting_structure": "a measured one from the Crystallography Open Database"}, "ground_state": {"method": "r²SCAN", "program": "dft", "energy_above_hull_meV_per_atom": 0, "band_gap_eV": 5.8, "magnetic_order": "none"}, "notes_on_the_results": {"notes": ["On 32 k-points, with the screening and the empty bands cut off at 100 eV, G₀W₀'s gap is an unconverged 6.79 eV. Extrapolating the mesh, from 16 and 32 points, changes that by 0.00 eV. Extrapolating the basis, by runs with harder PAW files and cutoffs of up to 260 eV on a coarser mesh, and by a remainder that is fitted to higher cutoffs in small cells, changes it by +0.63 eV. An edge lies between the mesh's points, where the correction is interpolated. The numerical error is about ±0.11 eV, mostly from the basis."]}, "run_times": {"this_property": ["G₀W₀@r²SCAN quasiparticle energies with their ground state, 6 runs (16 atoms): from 16 s (4 k-points, 335 bands, 100 eV screening cutoff) to 8.6 min (4 k-points, 1,306 bands, 260 eV screening cutoff) on 4 vCPUs (AMD EPYC), summing to 16 min.", "r²SCAN single point with band energies (16 atoms, 72 k-points, bands at 6 k-points): 9 s on 4 vCPUs (AMD EPYC).", "Together these used 64 vCPU-minutes."]}}